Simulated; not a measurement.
{"step": "CHOH* → CH* + OH*", "face": "Rh(111)", "about": "Part of a network of reactions for the thermal atomic layer deposition of Rh on itself. The slab was cut from the crystal at rev-vdW-DF2's lattice (a = 3.811 Å), and is 6.6 Å thick, with its lowest 50% of atoms held. In rev-vdW-DF2's tests of this slab with Cl, CO and an adatom, a finer k-mesh than the energies' moved an energy of adsorption by up to 0.01 eV (0.6%), a wider cell (where the site was the same) by 0.04 eV (2.1%), and more held layers by 0.06 eV (3.0%), where the percentages are of those energies' mean size. The clean slab has no moment in rev-vdW-DF2, but r²SCAN+rVV10 has a magnetic state that is 3 meV an atom lower, which isn't used.", "method": "Plane-wave PAW DFT in our DFT code. rev-vdW-DF2 made the structures and vibrations, from starts that learned potentials proposed, and r²SCAN+rVV10, optB88-vdW and RPBE are single points on those structures. optB88-vdW is close kin to rev-vdW-DF2, so their agreement shows little, and RPBE has no dispersion, so it binds large fragments too weakly. A star marks what is adsorbed. Each fragment is alone in its cell on a clean face, where a film that grows is crowded and rough. Energies are electronic, with no zero-point energy unless they say so. The slab is Rh64, with its lowest 32 atoms held, in a cell of 1.01 nm² by 22.5 Å, with a dipole correction. Its k-mesh is 2×2 shifted for structures and 3×3 shifted for energies, which are extrapolated from a Gaussian smearing of 0.2 eV. Each energy had a search for lower electronic states. rev-vdW-DF2's also tested for a magnet, and the other methods have spin only where it found one. Wavenumbers are with the slab held still, so by the reduced mass the stretch of a bond to one of its atoms is too low, by up to about half where that atom is much the lighter. Reactants and products are each at their lowest found, and apart, from runs that aren't among those timed here. Atoms count as bonded within 1.22 times the sum of their covalent radii plus 0.1 Å, and hollows of different stacking aren't told apart.", "search": "The learned potential PET-MAD began 18 scans and 40 guesses with the bonds half made, and refined the lowest, which it also tried at 24 other places. Another learned potential climbed from 32 copies of the lowest tops. DFT tried 2 of the lowest paths, and a lower one may exist. Moves between sites and conformers are taken to be faster than the step. One calculator jumped between all these structures, which is the likely cause of any warning on its trajectory's energy.", "known_errors": ["Against 15 barriers of small molecules on Ru, Rh, Ir and NiAl, derived from measurements (three are those of functionals that match molecular beams, one of them RPBE), the mean absolute error was 0.41 eV (46% of the mean size) in rev-vdW-DF2, 0.50 (55%) in r²SCAN+rVV10, 0.35 (39%) in optB88-vdW and 0.16 (18%) in RPBE. On average rev-vdW-DF2 put the 7 from the gas 0.56 eV (77%) too low, the 5 splittings on the surface 0.29 eV (31%) too low and the 3 recombinations 0.28 eV (22%) too high. In rev-vdW-DF2, 29 differences between them of over 0.2 eV (0.87 on average) were 58% off, and 86% had the right sign. So rev-vdW-DF2 missed our pass mark (0.2 eV and 25%, with differences under 50% off and 85% right in sign). RPBE met it. Trends between faces are barely tested. No measured case had a halogen, a precursor or a large ligand, or was on Mo or a silicide.", "A random 162 steps were searched again on PET-MAD alone, about three times as hard and from another seed. In rev-vdW-DF2 its top was over 0.1 eV lower (about 14% of a typical barrier) in 24, and that much higher in 11. Only 10 of the lower ones were converged saddles that lead to the products, and those were at most 0.5 eV lower.", "As a test of the program alone, VASP made r²SCAN+rVV10 single points on the same structures for 1099 steps of smaller fragments without spin. Its barriers differed from our DFT code's by a mean 0.004 eV (0.6% of their mean size), and by at most 0.03."], "outcome": "The top is a saddle that was converged on DFT's forces, with a negative curvature along its mode. DFT relaxations from its two sides gave the structures before and after it. Those could stop at 0.05 eV/Å, so either may be a shelf and no true minimum.", "top_above_the_reactants_eV": {"rev-vdW-DF2": 0.56, "r²SCAN+rVV10": 0.52, "optB88-vdW": 0.55, "RPBE": 0.66, "range": "0.14 eV, 24% of their mean size (0.04 eV without RPBE)"}, "reaction_energy_eV": {"rev-vdW-DF2": -0.63, "r²SCAN+rVV10": -0.86, "optB88-vdW": -0.6, "RPBE": -0.36, "range": "0.50 eV, 82% of their mean size (0.26 eV without RPBE)", "signs": "agree"}, "rates": {"about": "By transition-state theory, at kT/h over the highest in free energy of the top and the two sides, with no tunnelling, diffusion or count of equivalent paths. Where two fragments meet, a constant is per site, and is to be multiplied by both coverages. The adsorbate's atoms vibrate harmonically on a rigid slab, with imaginary modes and those under 50 cm⁻¹ raised to that, which understates the entropy of what is loosely bound.", "°C": [200, 300, 400], "forward": {"rev-vdW-DF2_zero_point_change_to_the_top_eV": -0.06, "rev-vdW-DF2_prefactor_over_the_top_at_300_°C_per_s": "3.4e+12", "log10_rate_constant_per_s": {"rev-vdW-DF2": [7.1, 8.1, 8.8], "r²SCAN+rVV10": [7.6, 8.5, 9.1], "optB88-vdW": [7.3, 8.2, 8.9], "RPBE": [6.1, 7.3, 8.1], "range": [1.5, 1.2, 1.0], "range_without_RPBE": [0.5, 0.4, 0.3]}}, "backward": {"rev-vdW-DF2_zero_point_change_to_the_top_eV": 0.0, "rev-vdW-DF2_prefactor_over_the_top_at_300_°C_per_s": "1.1e+13", "log10_rate_constant_per_s": {"rev-vdW-DF2": [0.3, 2.5, 4.1], "r²SCAN+rVV10": [-1.7, 0.9, 2.7], "optB88-vdW": [0.8, 2.9, 4.4], "RPBE": [2.1, 4.0, 5.4], "range": [3.8, 3.1, 2.7], "range_without_RPBE": [2.5, 2.0, 1.7]}}}, "in_rev-vdW-DF2": {"apart": {"CHOH*": "C to 2 Rh", "CH*": "C to 3 Rh", "OH*": "O to 3 Rh"}, "along_the_path": {"before": {"eV_against_the_top_on_the_structures_mesh": -0.52, "parting_C1–O3_Å": 1.45, "bonded": "C to 2 Rh; O to 1 Rh"}, "top": {"eV_against_the_top_on_the_structures_mesh": 0.0, "parting_C1–O3_Å": 2.05, "bonded": "C to 2 Rh; O to 1 Rh"}, "after": {"eV_against_the_top_on_the_structures_mesh": -1.1, "parting_C1–O3_Å": 4.37, "bonded": "C to 3 Rh; O to 2 Rh"}}, "at_the_top": {"bonds_to_the_slab_Å": {"C1–Rh(s)": [1.93, 1.93], "O3–Rh(s)": [2.04]}, "own_bonds_Å": {"C1–H2": 1.1, "O3–H4": 0.98}, "bader_charge_e": -0.45, "bader_charges_e": {"C1": -0.2, "H2": 0.12, "O3": -0.9, "H4": 0.53}, "work_function_eV": {"clean": 5.43, "with_it": 5.2}, "d_band_centre_of_the_bonded_atoms_when_clean_eV": -1.77, "largest_move_of_a_slab_atom_Å": 0.11, "wavenumbers_cm-1": "360i 132 142 415 452 578 604 697 749 836 3028 3575", "structure_Å": "C1 0.00 0.00 1.46; H2 0.26 0.18 2.51; O3 -1.72 -0.94 2.06; H4 -1.39 -1.80 2.41; Rh(s) 0.63 -1.23 0.11; Rh(s) -0.75 1.15 0.10; Rh(s) -2.13 -1.23 0.08"}}, "run_times": ["a search for a fragment's poses with the learned potential PET-MAD (68 atoms): 130 s on 16 vCPUs (AMD EPYC).", "a search for a step's saddles with the learned potential PET-MAD (68 atoms): 618 s on 16 vCPUs (AMD EPYC).", "rev-vdW-DF2 search for a saddle and its ends in our DFT code, with the learned potential PET-MAD choosing the steps (68 atoms): 436 s on 16 vCPUs (AMD EPYC).", "rev-vdW-DF2 relaxation of a slab in our DFT code (64 atoms): 27 s on 16 vCPUs (AMD EPYC).", "rev-vdW-DF2 single point on a slab in our DFT code, with a search for lower electronic states, 3 runs (64 to 68 atoms): 21 to 254 s each on 16 vCPUs (AMD EPYC).", "r²SCAN+rVV10 single point on a slab in our DFT code, with a search for lower electronic states, 2 runs (64 to 68 atoms): 103 to 113 s each on 16 vCPUs (AMD EPYC).", "optB88-vdW single point on a slab in our DFT code, with a search for lower electronic states, 2 runs (64 to 68 atoms): 43 to 50 s each on 16 vCPUs (AMD EPYC).", "RPBE single point on a slab in our DFT code, with a search for lower electronic states, 2 runs (64 to 68 atoms): 26 to 31 s each on 16 vCPUs (AMD EPYC).", "searches for saddles and their ends with a learned potential, and not DFT (68 atoms): 15 s on one shared H100.", "rev-vdW-DF2 force constants of an adsorbate by finite differences in our DFT code (68 atoms): 223 s on 16 vCPUs (AMD EPYC)."]}